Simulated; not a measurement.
{"formula": "CaNi2Si", "space_group": "Cmcm", "property": "plasma frequency and Fermi velocity", "method": {"name": "r²SCAN", "program": "The DFT code and BoltzTraP2 26.3.1", "known_error": "In our tests on 28 metals, its plasma frequencies missed the measured ones by 13% in the median and were mostly too high, most of all in the magnets Fe and FeSn, at 1.7 and 2.6 times the measured."}, "notes": ["BoltzTraP2 interpolated the bands from 268 irreducible k-points. The sums over the Fermi surface are at 300 K, without spin–orbit coupling. The plasma frequency is Drude's, unscreened. All electrons are taken to have one mean free path λ, which isn't calculated. Correlations that make electrons heavier are left out."], "structure": {"cell": {"a": 3.802, "b": 10.669, "c": 6.581}, "sites": [["Ca", "4c", 0, 0.0595, 0.25], ["Ni", "8f", 0, 0.3139, 0.0645], ["Si", "4c", 0, 0.783, 0.25]], "relaxed_in": "r²SCAN", "starting_structure": "a calculated one from the Alexandria database"}, "values": {"plasma_frequency_eV": 4.36, "rms_fermi_velocity_1e5_m_per_s": 5.79, "resistivity_times_mean_free_path_1e-16_ohm_m2": 15.9, "lowest_plasma_frequency_eV": 1.62, "highest_plasma_frequency_eV": 5.35, "resistivity_times_mean_free_path_along_best_axis_1e-16_ohm_m2": 10.6, "resistivity_times_mean_free_path_along_worst_axis_1e-16_ohm_m2": 82.2}, "ground_state": {"method": "r²SCAN", "program": "dft", "energy_above_hull_meV_per_atom": 39, "magnetic_order": "none"}, "notes_on_the_results": {"notes": ["The plasma frequency is 5.35 eV along c, 5.07 along a and 1.62 along b, with a root mean square of 4.36. On their own k-mesh, these sums have 0.36 states per eV and atom at the Fermi level.", "The resistivity times λ is 10.6 × 10⁻¹⁶ Ω m² along c, 12.2 along a and 82.2 along b, with a harmonic mean of 15.9.", "The remaining notes are on the crystal's structure and ground state.", "The crystal lies 39 meV per atom above another structure of this formula, a measured one (COD 1534602) in space group P6_3/mmc."]}, "run_times": {"this_property": ["r²SCAN single point with band energies (8 atoms, 320 k-points, bands at 102 k-points): 24 s on 4 vCPUs (Intel Xeon).", "r²SCAN single point with band energies, 2 runs (8 atoms, 320 k-points): 7 s (bands at 268 k-points) and 7 s (bands at 320 k-points) on 16 vCPUs.", "BoltzTraP2, band interpolation and Boltzmann transport, 2 runs (8 atoms, 5 bands): 5 s (268 irreducible k-points) and 6 s (102 irreducible k-points) on 4 vCPUs (Intel Xeon).", "Together these used 6.1 vCPU-minutes."]}}